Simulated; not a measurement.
{"formula": "TlRe6Se8Cl3", "space_group": "P-1", "property": "spin–orbit splittings at the band edges", "method": {"name": "r²SCAN with spin–orbit coupling", "program": "dft", "known_error": "In our tests on 11 semiconductors with no atom heavier than tellurium, r²SCAN's split-off energies were typically 5% under the measured ones (in Carrier and Wei, arXiv:cond-mat/0403409), while its gaps are usually too narrow, and its spin splittings have had only one test against measurement (Sakano et al., arXiv:1205.3005)."}, "notes": ["The bands, and so the gap, were made self-consistent with spin–orbit coupling, with no atom moved.", "The crystal has an inversion, which with time reversal keeps every level twofold, so no band's spins are split.", "Coordinates of k are in the reciprocal axes of the conventional cell.", "The remaining notes are on the crystal's structure and ground state.", "The gap in r²SCAN is typically 20 to 30% too narrow, by our tests."], "values": {"r²SCAN_gap_without_the_coupling_eV": 1.7, "r²SCAN_gap_with_the_coupling_eV": 1.61, "valence_top_at": "Γ", "conduction_bottom_at": "near k = (0.29, 0.21, 0.25)", "valence_spin_splitting_meV": 0, "valence_spin_splitting_coefficient_α_eV_Å": 0, "conduction_spin_splitting_meV": 0, "conduction_spin_splitting_coefficient_α_eV_Å": 0}, "structure": {"cell": {"a": 9.093, "b": 9.108, "c": 11.182, "alpha": 90.56, "beta": 109.67, "gamma": 94.63}, "sites": [["Tl", "2i", 0.0461, 0.3579, 0.1427], ["Re", "2i", 0.1406, 0.0506, 0.6503], ["Re", "2i", 0.3004, 0.2581, 0.815], ["Re", "2i", 0.3026, 0.2617, 0.5817], ["Re", "2i", 0.3907, 0.992, 0.8366], ["Re", "2i", 0.3926, 0.9916, 0.6035], ["Re", "2i", 0.4426, 0.8006, 0.2318], ["Se", "2i", 0.0626, 0.3111, 0.6329], ["Se", "2i", 0.1437, 0.0474, 0.8765], ["Se", "2i", 0.1559, 0.0557, 0.4207], ["Se", "2i", 0.2316, 0.7943, 0.6747], ["Se", "2i", 0.3693, 0.0635, 0.2139], ["Se", "2i", 0.4462, 0.7872, 0.4585], ["Se", "2i", 0.4486, 0.7879, 0.0078], ["Se", "2i", 0.463, 0.455, 0.7457], ["Cl", "2i", 0.17, 0.7029, 0.1569], ["Cl", "2i", 0.2372, 0.4327, 0.9519], ["Cl", "2i", 0.2478, 0.4404, 0.4202]], "relaxed_in": "r²SCAN", "starting_structure": "a calculated one from the Materials Project"}, "ground_state": {"method": "r²SCAN", "program": "dft", "energy_above_hull_meV_per_atom": 0, "magnetic_order": "none"}, "notes_on_the_results": {"notes": ["Without the coupling, neither edge is a threefold level that lies clear of the other bands, so no split-off energy is given."]}, "run_times": {"this_property": ["r²SCAN+SOC single point with band energies (36 atoms, 12 k-points, with a search for the band edges over many further k-points): 54 s on 16 vCPUs (AMD EPYC)."]}}